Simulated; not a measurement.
{"formula": "Rb5Li6B11O22", "space_group": "C2", "property": "relaxed structure and ground state", "method": {"name": "BLYP", "program": "dft", "in_general": "The crystal is relaxed with density functional theory in a plane-wave PAW code, using BLYP, a GGA functional, with spin. DFT starts from a learned potential's guess (PET-MAD or PET-OMat) where that lies near the starting structure, and from the starting structure too where the guess goes far. A few collinear magnetic orders are tried wherever a moment survives, and the relaxation keeps the starting symmetry unless such an order lowers it. All this is at 0 K, for perfectly ordered crystals, without zero-point energy, spin–orbit coupling, a Hubbard U or long-range dispersion forces."}, "values": {"volume_Å3_per_atom": 13.2, "density_g_per_cm3": 2.69, "formation_energy_eV_per_atom": -2.463, "band_gap_eV": 4.27, "least_direct_gap_eV": 4.44, "magnetic_order": "none"}, "structure": {"cell": {"a": 11.945, "b": 7.212, "c": 14.201, "beta": 108.28}, "sites": [["Rb", "2a", 0, 0, 0], ["Rb", "4c", 0.1785, 0.1456, 0.7851], ["Rb", "4c", 0.1962, 0.3405, 0.4128], ["Li", "4c", 0.086, 0.5142, 0.5917], ["Li", "4c", 0.2089, 0.3122, 0.049], ["Li", "4c", 0.2296, 0.6704, 0.7644], ["B", "2b", 0, 0.1338, 0.5], ["B", "4c", 0.006, 0.8391, 0.4109], ["B", "4c", 0.0151, 0.7046, 0.7622], ["B", "4c", 0.0484, 0.4155, 0.1635], ["B", "4c", 0.1469, 0.556, 0.9241], ["B", "4c", 0.1525, 0.9013, 0.3201], ["O", "2b", 0, 0.3221, 0.5], ["O", "2b", 0, 0.7347, 0.5], ["O", "4c", 0.0436, 0.0308, 0.5885], ["O", "4c", 0.0515, 0.5253, 0.2451], ["O", "4c", 0.0626, 0.4127, 0.9147], ["O", "4c", 0.0619, 0.7313, 0.6783], ["O", "4c", 0.0645, 0.8561, 0.2305], ["O", "4c", 0.1224, 0.6986, 0.8536], ["O", "4c", 0.1299, 0.8607, 0.409], ["O", "4c", 0.1402, 0.3145, 0.1578], ["O", "4c", 0.2446, 0.4801, 0.679], ["O", "4c", 0.251, 0.0537, 0.0017]], "relaxed_in": "BLYP", "starting_structure": "a measured one from the Crystallography Open Database", "before_relaxation": {"space_group": "C2", "cell": {"a": 11.625, "b": 7.101, "c": 13.744, "beta": 106.87}, "sites": [["Rb", "2a", 0, 0, 0], ["Rb", "4c", 0.1758, 0.1466, 0.7871], ["Rb", "4c", 0.2034, 0.3501, 0.4114], ["Li", "4c", 0.0799, 0.5226, 0.5963], ["Li", "4c", 0.2077, 0.3151, 0.0458], ["Li", "4c", 0.2266, 0.6755, 0.7673], ["B", "2b", 0, 0.1541, 0.5], ["B", "4c", 0.0058, 0.8561, 0.4099], ["B", "4c", 0.0134, 0.7168, 0.7655], ["B", "4c", 0.048, 0.4195, 0.1646], ["B", "4c", 0.1471, 0.5635, 0.9269], ["B", "4c", 0.1573, 0.9113, 0.3168], ["O", "2b", 0, 0.3392, 0.5], ["O", "2b", 0, 0.7504, 0.5], ["O", "4c", 0.0457, 0.0479, 0.5894], ["O", "4c", 0.0498, 0.5354, 0.2453], ["O", "4c", 0.0629, 0.416, 0.9139], ["O", "4c", 0.0642, 0.7543, 0.6813], ["O", "4c", 0.0698, 0.8657, 0.225], ["O", "4c", 0.1184, 0.7156, 0.8587], ["O", "4c", 0.1306, 0.8768, 0.4061], ["O", "4c", 0.14, 0.3174, 0.1591], ["O", "4c", 0.2362, 0.4804, 0.6836], ["O", "4c", 0.2495, 0.0596, 0.0011]]}}, "measured": ["Measured at 153 K: a = 11.625 Å, b = 7.101 Å, c = 13.744 Å and β = 106.87° (Yang et al., Crystal Growth & Design, 2011; COD 4500907). The relaxed volume is 7.0% larger. In the measured cell, the relaxed fractional coordinates put every atom within 0.15 Å of its measured place."], "notes_on_the_results": {"notes": ["Relaxed Rb₅Li₆B₁₁O₂₂: space group C2, 44 atoms in the primitive cell, 13.20 Å³ per atom, 2.69 g/cm³", "Neighbours: Rb1 has 10 O at 3.02 to 3.62 Å and 2 Li at 3.27 Å. Rb2 has 10 O at 2.87 to 3.53 Å and 2 Li at 3.34 and 3.51 Å [1 more O at 3.81 Å]. Rb3 has 10 O at 2.73 to 3.63 Å and 1 Li at 3.17 Å [2 more O at 3.78 to 3.83 Å]. Li1 has 4 O at 1.93 to 2.11 Å [LiO₄, with angles of 70 to 142°]. Li2 has 5 O at 1.96 to 2.26 Å. Li3 has 4 O at 1.88 to 2.07 Å [LiO₄, with angles of 71 to 134°]. B1, B4, B5 and B6 have 3 O at 1.34 to 1.44 Å. B2 and B3 have 4 O at 1.47 to 1.51 Å. O1, O10, O11 and O12 have 1 B at 1.34 to 1.36 Å, 2 Li at 1.88 to 2.10 Å and 2 Rb at 2.98 to 3.26 Å. O2 and O6 have 2 B at 1.48 to 1.49 Å (119 to 121° apart) and 2 Li at 2.04 to 2.11 Å. O3, O4 and O9 have 2 B at 1.39 to 1.51 Å (117 to 124° apart) and 2 Rb (1 at 2.73 to 2.87 and 1 at 3.40 to 3.55 Å). O5 has 2 B at 1.42 and 1.44 Å (121° apart), 1 Li at 2.26 Å and 2 Rb at 3.26 and 3.38 Å. O7 has 2 B at 1.41 and 1.47 Å (115° apart) and 3 Rb (1 at 3.29, 1 at 3.49 and 1 at 3.53 Å). O8 has 2 B at 1.40 and 1.51 Å (124° apart), 2 Li at 2.07 and 2.21 Å and 2 Rb at 3.49 and 3.62 Å. The shortest Li–B distance is 2.44 Å, Li–Li 2.72 Å and Rb–B 3.33 Å.", "Formation energy: −2.463 eV per atom, from bcc Rb (space group Im-3m), bcc Li (space group Im-3m), α-rhombohedral B (space group R-3m) and O₂ molecules.", "Magnetism: no moments survive from a start with parallel spins.", "Band gap (BLYP): 4.27 eV, indirect, from a point near k = (0, 0.67, 0) to Γ. The least direct gap is 4.44 eV, at Γ. Here k is in the reciprocal axes of the conventional cell."]}, "run_times": {"this_calculation": ["The learned potential PET-MAD, first guess at the structure, which DFT may not use (44 atoms): 37 s on 4 vCPUs (Intel Xeon).", "BLYP single point, 2 runs (44 atoms): 15 s (72 k-points) and 33 s (24 k-points, spin-polarised) on 16 vCPUs.", "BLYP relaxation (44 atoms, 24 k-points, 10 steps): 20 s on 16 vCPUs (AMD EPYC).", "BLYP single point with band energies, 2 runs (44 atoms, 24 k-points): 9 s (bands at 15 k-points) and 1.8 min (bands at 53 k-points) on 16 vCPUs.", "Together these used 52 vCPU-minutes."]}}